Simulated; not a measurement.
{"formula": "La2ScGaO6", "space_group": "P2_1/c", "property": "relaxed structure and formation energy", "method": {"name": "r²SCAN", "program": "dft", "known_error": "On oxides and halides in our tests, it missed measured formation enthalpies by 0.07 eV per atom and volumes by 1% on average. Its competing phases and elements may have used any of our builds. Put on one zero, their energies agreed within 0.13 meV per atom in nine of ten, but about one magnetic run in fifty ended in another state."}, "notes": ["A learned potential took the relaxation's first steps, and DFT finished it. No distortion of lower symmetry was looked for, except any that an order of spins or orbitals brings, so the crystal may be unstable against one.", "The hull is built from a list of measured and predicted phases of these elements, in the same method. Most of those were relaxed by a learned potential and then loosely by DFT, which in a few left the potential's cell as it was.", "In our tests the cohesive energies of 22 transition metals missed by 0.4 eV per atom on average, and a compound carries its elements' errors in proportion.", "A label such as O1 counts that element's sites, in the structure's order.", "Our list of phases has no other structure of this formula, so none was compared.", "The gap in r²SCAN is typically 20 to 30% too narrow, by our tests."], "structure": {"cell": {"a": 5.601, "b": 5.644, "c": 9.705, "beta": 125.02}, "sites": [["La", "4e", 0.2592, 0.0345, 0.7507], ["Sc", "2a", 0, 0, 0], ["Ga", "2d", 0.5, 0, 0.5], ["O", "4e", 0.1731, 0.0193, 0.2559], ["O", "4e", 0.2643, 0.7078, 0.0441], ["O", "4e", 0.3374, 0.2181, 0.0444]], "relaxed_in": "r²SCAN", "before_relaxation": {"source": "a calculated one from the Alexandria database", "space_group": "P2_1/c", "cell": {"a": 5.634, "b": 5.707, "c": 9.775, "beta": 124.91}, "sites": [["La", "4e", 0.2609, 0.04, 0.7508], ["Sc", "2a", 0, 0, 0], ["Ga", "2d", 0.5, 0, 0.5], ["O", "4e", 0.1661, 0.0246, 0.2552], ["O", "4e", 0.2633, 0.7048, 0.0475], ["O", "4e", 0.3435, 0.2138, 0.0478]]}}, "values": {"formation_energy_eV_per_atom": -3.396, "energy_above_hull_meV_per_atom": 9, "cohesive_energy_eV_per_atom": 6.57, "band_gap_eV": 4.85, "gap_is_direct": true, "least_direct_gap_eV": 4.85, "density_g_per_cm3": 6.46, "volume_Å3_per_atom": 12.56, "magnetic_order": "none", "dimensions_of_bonding": 3, "is_polar": false, "nearest_neighbours_Å": {"Ga–O": 1.99, "Sc–O": 2.08, "La–O": 2.4}, "neighbours": {"La": "10 O at 2.40 to 3.23 Å [2 more O at 3.38 to 3.40 Å]", "Sc": "6 O (2 at 2.08 and 4 at 2.09 Å) [ScO₆ octahedron]", "Ga": "6 O (2 at 1.99 and 4 at 2.00 Å) [GaO₆ octahedron]", "O1": "1 Ga at 2.00 Å, 1 Sc at 2.09 Å (Ga–O–Sc 153°) and 4 La (2 at 2.40 to 2.57 and 2 at 3.17 to 3.23 Å)", "O2": "1 Ga at 1.99 Å, 1 Sc at 2.09 Å (Ga–O–Sc 154°) and 3 La (1 at 2.44, 1 at 2.67 and 1 at 2.85 Å)", "O3": "1 Ga at 2.00 Å, 1 Sc at 2.08 Å (Ga–O–Sc 154°) and 3 La (1 at 2.44, 1 at 2.68 and 1 at 2.82 Å)"}, "shortest_distances_of_other_pairs_Å": {"La–Ga": 3.29, "La–Sc": 3.3, "La–La": 3.91, "Sc–Ga": 3.97}, "lowest_mixture_of_other_formulas": [{"formula": "La3Sc2Ga3O12", "space_group": "Ia-3d", "share_of_atoms": 0.5, "formation_energy_eV_per_atom": -3.224, "structure_is_from": "the Materials Project"}, {"formula": "La3GaO6", "space_group": "Cmc2_1", "share_of_atoms": 0.25, "formation_energy_eV_per_atom": -3.342, "structure_is_from": "the Materials Project"}, {"formula": "LaScO3", "space_group": "Pnma", "share_of_atoms": 0.25, "formation_energy_eV_per_atom": -3.833, "structure_is_from": "the Materials Project"}], "energy_above_that_mixture_meV_per_atom": 9}, "notes_on_the_results": {"notes": ["Through its 10 O, La shares faces with 2 La, 2 Sc and 2 Ga, edges with 4 La, 2 Sc and 2 Ga, and corners with 8 La. Through its 6 O, Sc shares faces with 4 La, edges with 4 La, and corners with 6 Ga. Through its 6 O, Ga shares faces with 4 La, edges with 4 La, and corners with 6 Sc.", "The formation energy is relative to double hcp La, hcp Sc (ferromagnetic in r²SCAN, unlike the real metal; the moments lower that metal by about 40 meV per Sc atom), α-Ga and O₂ molecules.", "No moments survive from a start with parallel spins.", "The band gap is direct, at the zone-boundary point k = (0.5, 0, 0). Here k is in the reciprocal axes of the conventional cell."]}, "run_times": {"relaxation_and_ground_state": ["The learned potential PET-MAD, first guess at the structure, which DFT may not use (20 atoms): 14 s on 4 vCPUs (AMD EPYC).", "r²SCAN single point (20 atoms, 36 k-points, spin-polarised): 19 s on 4 vCPUs (AMD EPYC).", "r²SCAN single point (20 atoms, 150 k-points): 13 s on 16 vCPUs (AMD EPYC).", "r²SCAN relaxation (20 atoms, 36 k-points, 5 steps): 12 s on 16 vCPUs (AMD EPYC).", "r²SCAN single point with band energies, 2 runs (20 atoms, 36 k-points): 7 s (bands at 38 k-points) and 12 s (bands at 97 k-points) on 16 vCPUs (AMD EPYC).", "Together these used 14 vCPU-minutes."]}}